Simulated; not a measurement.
{"formula": "Na5Co2S4Br", "space_group": "I4mm", "property": "magnetic ground state among collinear orders", "method": {"name": "r²SCAN", "program": "dft", "known_error": "On insulators without a U in our tests, it told rightly whether a magnet has a net moment or is an antiferromagnet in 124 of 135, missed measured ordered moments by 0.4 μB on average, and gave an order to 9 of 22 that really have none. Its competing phases and elements may have used one too. Put on one zero, their energies agreed within 0.13 meV per atom in nine of ten, but about one magnetic run in fifty ended in another state."}, "notes": ["The moments are spins alone, and a site's is that within a sphere whose radius is about 0.4 of its atom's shortest bond."], "caution": "Some of these results are doubtful; see the notes after them.", "structure": {"cell": {"a": 9.079, "c": 6.223}, "sites": [["Na", "2a", 0, 0, 0], ["Na", "8c", 0.2156, 0.2156, 0.3616], ["Co", "4b", 0, 0.5, 0.3076], ["S", "8d", 0.3113, 0, 0.0577], ["Br", "2a", 0, 0, 0.5333]], "relaxed_in": "r²SCAN", "starting_structure": "a calculated one from the Open Quantum Materials Database"}, "values": {"magnetic_order": "antiferromagnetic", "kind_of_order_is_decided_in_this_method": true, "net_moment_μB_per_formula_unit": 0.0, "site_moments_μB": {"Co": [2.27, -2.27]}, "list_of_orders": [{"order": "the ground state's order (spins opposed in all of the Co–Co pairs at 3.12 Å and all at 6.45 Å)", "energy_meV_per_magnetic_atom": -128}, {"order": "spins opposed in all of the Co–Co pairs at 3.12 Å and half at 6.45 Å", "energy_meV_per_magnetic_atom": -125}, {"order": "spins opposed in all of the Co–Co pairs at 3.12 Å and none at 6.45 Å", "energy_meV_per_magnetic_atom": -123}, {"order": "spins opposed in half of the Co–Co pairs at 3.12 Å and half at 6.45 Å", "energy_meV_per_magnetic_atom": -69}, {"order": "parallel spins", "energy_meV_per_magnetic_atom": 0}]}, "ground_state": {"method": "r²SCAN", "program": "dft", "energy_above_hull_meV_per_atom": 0}, "notes_on_the_results": {"notes": ["By their coarse meshes of k-points, the list's energies can be several meV off.", "Spins are opposed in all of the Co–Co pairs at 3.11 Å. The spins form alternating (101) layers, 2.6 Å apart.", "This is the lowest state found from eight collinear starts. The list's distances and energies, per Co, are from rougher runs with fewer k-points, on the structure relaxed from parallel spins. With the two compared states relaxed and with the full k-points, this state lies 135 meV per Co below parallel spins. The list leaves out further states, from −8.1 up.", "Without a U, the gap in r²SCAN of a compound with moments on an open d shell can be several times too narrow."]}}